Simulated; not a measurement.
{"formula": "Hf2ZrAl2", "space_group": "P4/mbm", "property": "electric field gradients and quadrupole couplings", "method": {"name": "r²SCAN", "program": "dft", "known_error": "In our tests on 74 crystals, 83 quadrupole couplings of various elements lay typically 10% from the measured ones, and within 25% four times in five, though small ones can be far off."}, "notes": ["The gradients are for atoms at rest. Vzz is the tensor's principal value of largest size. A coupling is the size of eQVzz/h, for the isotope's tabulated quadrupole moment Q (Stone, IAEA, INDC(NDS)-0833, 2021).", "Spin–orbit coupling is left out, which can move the gradients at and beside Hf. In our tests it moved some heavy elements' by next to nothing, and Bi's in Bi₂Se₃ by over half."], "caution": "Some of these results are doubtful; see the notes after them.", "values": {"sites": {"Hf": {"Vzz_1e21_V_per_m2": -21.8, "asymmetry": 0.13, "isotope": "177Hf", "quadrupole_coupling_size_MHz": 1778, "highest_NQR_line_MHz": 380}, "Zr": {"Vzz_1e21_V_per_m2": 3.05, "asymmetry": 0.0, "isotope": "91Zr", "quadrupole_coupling_size_MHz": 13.0, "highest_NQR_line_MHz": 3.89}, "Al": {"Vzz_1e21_V_per_m2": 2.15, "asymmetry": 0.1, "Vzz_axis": "along c", "isotope": "27Al", "quadrupole_coupling_size_MHz": 7.62, "highest_NQR_line_MHz": 2.28}}}, "structure": {"cell": {"a": 7.652, "c": 3.397}, "sites": [["Hf", "4g", 0.1773, 0.6773, 0], ["Zr", "2b", 0, 0, 0.5], ["Al", "4h", 0.3801, 0.8801, 0.5]], "relaxed_in": "r²SCAN", "starting_structure": "a calculated one from the Alexandria database"}, "ground_state": {"method": "r²SCAN", "program": "dft", "energy_above_hull_meV_per_atom": 67, "magnetic_order": "none"}, "notes_on_the_results": {"notes": ["By Löwdin's projections, Al's p orbital along the axis of Vzz holds 0.77 electrons, and the two across it 0.87 each on average. These counts move charge from anions to cations, so they compare only between sites with like neighbours, and to about 0.03 electron. In our tests an imbalance of under 0.2 electron followed the gradient poorly.", "At Hf and Zr, a coarser mesh of k-points may change the gradient by up to a quarter, or by 0.04 × 10²¹ V/m² where it is small."]}, "run_times": {"this_property": ["r²SCAN single point with electric field gradients, 2 runs (10 atoms): 10 s (980 k-points) and 17 s (1,944 k-points) on 16 vCPUs (AMD EPYC).", "r²SCAN single point (10 atoms, 450 k-points): 26 s on 4 vCPUs (AMD EPYC).", "Together these used 8.9 vCPU-minutes."]}}